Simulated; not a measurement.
{"formula": "C17H10Br2F2N6", "space_group": "P2_1/m", "property": "orbital make-up of the electronic states", "method": {"name": "r²SCAN+rVV10, with Löwdin's projections of the states", "program": "our DFT code", "known_error": "In our tests on 61 crystals, our DFT code and VASP agreed within 0.05 eV on a centre and 1 point on a share nine times in ten, but another choice of orbitals often changes a share by 10 to 60% of itself, and typically moves a centre by 0.1 eV, or by 0.3 for an early metal's d and 0.7 for a metal's p."}, "notes": ["Our DFT code projects the states on free atoms' orbitals, made orthogonal by Löwdin's method, and our own script averages over energy, so counts and shares are approximate.", "A shell's centre is the mean energy of the middle 80% of its filled states, over all its element's atoms, and its marks are the means around their 10% and 90% points. Its count includes its share of the bonds, so a formally empty shell has one too.", "Energies are from the valence-band top, and states are counted down to −12 eV. A shell may have gaps between its marks, so its centre is a mean and needn't be a level. Weight in a distant band can pull a mark far out, and the centre too.", "The shares of the highest filled and the lowest empty state are means over any states that are degenerate with them. Those within 0.3 eV can differ, since a flatter band nearby can outweigh that state.", "The rest of the states lies in shells that aren't named, such as most elements' outer s, or in no orbital, as between the atoms.", "These states are calculated without spin–orbit coupling, which would split Br 4p.", "The remaining notes are on the crystal's structure and ground state.", "In a crystal of molecules, the gap in r²SCAN+rVV10 was typically 35 to 45% narrower than by G₀W₀ in our tests."], "caution": "Some of these results are doubtful; see the notes after them.", "structure": {"cell": {"a": 4.476, "b": 33.504, "c": 5.572, "beta": 97}, "sites": [["C", "2e", -0.0459, 0.25, 0.4382], ["C", "4f", 0.0051, 0.1037, 0.8228], ["C", "4f", 0.0814, 0.5738, 0.5751], ["C", "4f", 0.0595, 0.0739, 0.6609], ["C", "4f", 0.1989, 0.6337, 0.2514], ["C", "4f", 0.2852, 0.604, 0.6474], ["C", "4f", 0.3475, 0.6341, 0.4868], ["C", "4f", 0.3024, 0.1931, 0.5708], ["C", "4f", 0.4375, 0.1654, 0.4356], ["H", "4f", 0.0372, 0.5503, 0.6994], ["H", "4f", 0.1198, 0.1038, 1.0049], ["H", "4f", 0.2403, 0.6569, 0.1241], ["H", "4f", 0.3985, 0.604, 0.8305], ["H", "4f", 0.3107, 0.1983, 0.7625], ["N", "4f", 0.1208, 0.2141, 0.4037], ["N", "4f", 0.1443, 0.2011, 0.1763], ["N", "4f", 0.3328, 0.1717, 0.1973], ["Br", "4f", 0.3266, 0.0319, 0.769], ["F", "2e", 0.7048, 0.25, 0.2811], ["F", "2e", 0.8847, 0.25, 0.6649]], "relaxed_in": "r²SCAN+rVV10", "starting_structure": "a measured one from the Crystallography Open Database"}, "values": {"filled_shells": {"C 2p": {"electrons_per_atom": 2.7, "centre_eV": -5.31, "lower_mark_eV": -10.2, "upper_mark_eV": -1.3}, "H 1s": {"electrons_per_atom": 0.7, "centre_eV": -6.45, "lower_mark_eV": -10.3, "upper_mark_eV": -3.5}, "N 2p": {"electrons_per_atom": 3.0, "centre_eV": -5.13, "lower_mark_eV": -10.8, "upper_mark_eV": -2.0}, "Br 4p": {"electrons_per_atom": 5.0, "centre_eV": -2.48, "lower_mark_eV": -5.6, "upper_mark_eV": -1.1}, "F 2p": {"electrons_per_atom": 5.1, "centre_eV": -7.4, "lower_mark_eV": -11.0, "upper_mark_eV": -5.9}}, "shares_within_0.3_eV_of_the_valence_band_top_percent": {"C 2p": 70, "Br 4p": 21, "N 2p": 9, "the rest": 1}, "shares_within_0.3_eV_of_the_conduction_band_bottom_percent": {"N 2p": 52, "C 2p": 40, "F 2p": 1, "the rest": 5}, "shares_of_the_highest_filled_state_percent": {"C 2p": 68, "Br 4p": 22, "N 2p": 9, "the rest": 1}, "shares_of_the_lowest_empty_state_percent": {"N 2p": 63, "C 2p": 29, "F 2p": 2, "the rest": 6}}, "ground_state": {"method": "r²SCAN+rVV10", "program": "our DFT code", "energy_above_hull_meV_per_atom": 369, "magnetic_order": "none"}, "notes_on_the_results": {"notes": ["What a shell has below the lowest energy that is counted, as in the 2s bands of N, O and F, is left out, so its count can be short. That limit may run through a band here, so the marks and centres of C 2p, H 1s, N 2p and F 2p may depend on it."]}, "run_times": {"this_property": ["Our DFT code, r²SCAN+rVV10 single point with density of states (74 atoms, 90 k-points, 390-point k-mesh for the density of states): 9.6 min on 16 vCPUs (Intel Xeon)."]}}